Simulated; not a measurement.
{"formula": "Ni5Rh6Ir", "space_group": "Cmmm", "property": "Mössbauer parameters", "of": {"nucleus": "193Ir"}, "method": {"name": "r²SCAN", "program": "dft", "known_error": "These runs use the DFT code's usual PAW data, as the ground state did."}, "notes": ["The hyperfine field rests on the calculated magnetic order, leaves out its orbital and dipolar parts, which can be as large, and isn't given as a value. It has hardly been tested at this nucleus, and may be several times off.", "Spin–orbit coupling is left out, which can move the gradients at and beside Ir. In our tests it moved some heavy elements' by next to nothing, and Bi's in Bi₂Se₃ by over half.", "The gradients are those of the magnetic state, whose order, uneven filling of the orbitals or slight distortion can give a site a gradient or an asymmetry that the structure's symmetry forbids.", "The remaining notes are on the crystal's structure and ground state.", "r²SCAN can give a metal moments that are too large, or that the real one lacks, and can choose the wrong order."], "values": {"sites": {"Ir": {"isomer_shift_mm_per_s": 0.84, "quadrupole_splitting_mm_per_s": -0.63, "Vzz_1e21_V_per_m2": -4.0, "asymmetry": 0.32, "Vzz_axis": "along c", "contact_hyperfine_field_T": null}}}, "structure": {"cell": {"a": 3.72, "b": 11.178, "c": 7.309}, "sites": [["Ni", "2a", 0, 0, 0], ["Ni", "4i", 0, 0.3353, 0], ["Ni", "4j", 0, 0.3331, 0.5], ["Rh", "4l", 0, 0.5, 0.2462], ["Rh", "8n", 0, 0.1683, 0.2472], ["Ir", "2d", 0, 0, 0.5]], "relaxed_in": "r²SCAN", "starting_structure": "a calculated one from the Alexandria database"}, "ground_state": {"method": "r²SCAN", "program": "dft", "energy_above_hull_meV_per_atom": 43, "magnetic_order": "ferromagnetic"}, "notes_on_the_results": {"notes": ["The parameters are for atoms at rest. Velocities are for the γ ray of 73 keV. The splitting has the sign of eQVzz, for the ground level's tabulated quadrupole moment Q of +751 mb (Stone, IAEA, INDC(NDS)-0833, 2021).", "At Ir the calculation gives a contact hyperfine field of −47.6 T, counted as positive along the crystal's net spin moment.", "By Löwdin's projections in the DFT code, Ir's d orbitals hold 7.86 electrons, and dxy + dx²−y² − (dxz + dyz)/2 − dz² is +0.05, with z along the axis of Vzz. These counts move charge from anions to cations, so they compare only between sites with like neighbours, and to about 0.03 electron. A positive imbalance makes Vzz more positive, but uneven p orbitals, which aren't counted, often outweigh it.", "The isomer shift is against Ir metal, from the density at the nucleus by a straight line that is fitted to the measured shifts of 7 sites. So few sites make the known error itself unsure, and five of them are complex ions, which we calculated in salts of our own choice."]}, "run_times": {"this_property": ["r²SCAN single point with electric field gradients (12 atoms, 1,152 k-points, spin-polarised): 1.8 min on 16 vCPUs (Intel Xeon).", "r²SCAN single point with electric field gradients on a coarser k-mesh as a check (12 atoms, 600 k-points, spin-polarised): 1.8 min on 16 vCPUs (Intel Xeon).", "r²SCAN single point (12 atoms, 800 k-points, spin-polarised): 77 s on 16 vCPUs (Intel Xeon).", "Together these used 78 vCPU-minutes."]}}